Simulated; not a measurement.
{"formula": "Sc4MgRh3", "space_group": "P4/mmm", "property": "relaxed structure and formation energy", "method": {"name": "r²SCAN", "program": "dft", "known_error": "On alloys and other crystals with few anions or none in our tests, it missed measured formation enthalpies by 0.05 eV per atom and volumes by 1.5% on average. Its competing phases and elements may have used any of our builds. Put on one zero, their energies agreed within 0.13 meV per atom in nine of ten, but about one magnetic run in fifty ended in another state."}, "notes": ["A learned potential took the relaxation's first steps, and DFT finished it. No distortion of lower symmetry was looked for, except any that an order of spins or orbitals brings, so the crystal may be unstable against one.", "The hull is built from a list of measured and predicted phases of these elements, in the same method. Most of those were relaxed by a learned potential and then loosely by DFT, which in a few left the potential's cell as it was.", "In our tests the cohesive energies of 22 transition metals missed by 0.4 eV per atom on average, and a compound carries its elements' errors in proportion.", "The states at the Fermi level are averaged over about 0.1 eV.", "A label such as Rh1 counts that element's sites, in the structure's order.", "The formation energy is relative to hcp Sc (ferromagnetic in r²SCAN, unlike the real metal; the moments lower that metal by about 40 meV per Sc atom), hcp Mg and fcc Rh.", "Our list of phases has no other structure of this formula, so none was compared."], "values": {"formation_energy_eV_per_atom": -0.753, "energy_above_hull_meV_per_atom": 64, "cohesive_energy_eV_per_atom": 5.02, "band_gap_eV": 0.0, "states_at_fermi_level_per_eV_per_atom": 0.7, "unenhanced_sommerfeld_coefficient_mJ_per_K2_per_mol_of_atoms": 1.66, "density_g_per_cm3": 6.01, "volume_Å3_per_atom": 17.7, "magnetic_order": "none", "dimensions_of_bonding": 3, "is_polar": false, "nearest_neighbours_Å": {"Sc–Rh": 2.79, "Sc–Mg": 2.9}, "neighbours": {"Sc": "6 Rh (4 at 2.79 and 2 at 2.90 Å), 2 Mg at 2.90 Å and 6 Sc (1 at 3.17, 4 at 3.25 and 1 at 3.52 Å)", "Mg": "8 Sc at 2.90 Å and 6 Rh (4 at 3.25 and 2 at 3.34 Å)", "Rh1": "8 Sc at 2.79 Å, 4 Rh at 3.25 Å and 2 Mg at 3.34 Å", "Rh2": "8 Sc at 2.90 Å, 4 Mg at 3.25 Å and 2 Rh at 3.34 Å", "Rh3": "8 Sc at 2.79 Å and 6 Rh (4 at 3.25 and 2 at 3.34 Å)"}, "lowest_mixture_of_other_formulas": [{"formula": "ScRh", "space_group": "Pm-3m", "share_of_atoms": 0.655, "formation_energy_eV_per_atom": -1.075, "structure_is_from": "the Materials Project"}, {"formula": "Sc11Rh4", "space_group": "Fm-3m", "share_of_atoms": 0.179, "formation_energy_eV_per_atom": -0.601, "structure_is_by_analogy": true}, {"formula": "ScMg3", "space_group": "P6_3/mmc", "share_of_atoms": 0.167, "formation_energy_eV_per_atom": -0.033, "structure_is_from": "the Materials Project"}], "energy_above_that_mixture_meV_per_atom": 64}, "structure": {"cell": {"a": 4.602, "c": 6.686}, "sites": [["Sc", "4i", 0, 0.5, 0.2632], ["Mg", "1a", 0, 0, 0], ["Rh", "1b", 0, 0, 0.5], ["Rh", "1c", 0.5, 0.5, 0], ["Rh", "1d", 0.5, 0.5, 0.5]], "relaxed_in": "r²SCAN", "before_relaxation": {"source": "a calculated one from the Alexandria database", "space_group": "P4/mmm", "cell": {"a": 4.583, "c": 6.844}, "sites": [["Sc", "4i", 0, 0.5, 0.2643], ["Mg", "1a", 0, 0, 0], ["Rh", "1b", 0, 0, 0.5], ["Rh", "1c", 0.5, 0.5, 0], ["Rh", "1d", 0.5, 0.5, 0.5]]}}, "notes_on_the_results": {"notes": ["No lower state came from starting with parallel or opposed spins."]}, "run_times": {"relaxation_and_ground_state": ["The learned potential PET-MAD, first guess at the structure, which DFT may not use (8 atoms): 16 s on 4 vCPUs (AMD EPYC).", "r²SCAN single point, 10 runs: from 7 s (8 atoms, 216 k-points, light settings) to 31 s (16 atoms, 128 k-points, spin-polarised, light settings) on 4 vCPUs (AMD EPYC), summing to 2.5 min.", "r²SCAN single point, 2 runs (16 atoms, spin-polarised, light settings): 13 s (128 k-points) and 18 s (108 k-points) on 16 vCPUs (AMD EPYC).", "r²SCAN relaxation (8 atoms, 256 k-points, 6 steps): 15 s on 4 vCPUs (AMD EPYC).", "r²SCAN single point with band energies (8 atoms, 288 k-points, bands at 157 k-points): 15 s on 4 vCPUs (AMD EPYC).", "Together these used 21 vCPU-minutes."]}}